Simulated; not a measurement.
{"reaction": "GeCl4 + H2O → GeCl3(OH) + HCl", "what": "Exchange of Cl in germanium tetrachloride with H2O, in the gas", "ligands": {"OH": "hydroxo"}, "about": "Each species is calculated as one uncharged molecule in vacuum, in its lowest form found, whatever its form in a real solid, liquid or vapour. Molecules are chosen to fill series, and some have never been made.", "series": ["Exchange of Cl in MCl4 with H2O, in the gas", "Exchange of X in GeX4 with H2O, in the gas", "Exchange of Cl in GeCl4 with a co-reactant, in the gas"], "method": {"program": "The DFT code, in Gaussian basis sets, with all electrons and scalar relativity (X2C).", "structures": "Shapes, conformers and spins were searched with the learned potential OrbMol-v2. The lowest few of each spin were then relaxed in PBE0-D3(BJ), which also gave the harmonic vibrations. That used x2c-TZVPPall on C and H, and the energies' basis on other atoms.", "energies": "Single points on those structures, each with a search for lower electronic states, in x2c-TZVPPall (quadruple zeta from K on) with added diffuse functions, and with no counterpoise correction. Open shells are unrestricted, and so is a singlet where that lowers it. Each species has the spin that is lowest in ωB97M-V, which is the main method. ωB97M(2) is a double hybrid.", "CCSD(T)": "On restricted Hartree–Fock orbitals, in x2c-TZVPPall, plus MP2's change on going to x2c-QZVPPall with added diffuse functions. Hf to Hg instead have cc-pwCVTZ-PP and cc-pwCVQZ-PP, with core potentials. The valence is correlated, with any shells just under it, and the rest is frozen. It isn't extrapolated to a complete basis.", "thermal_terms": "An ideal gas at 1 bar, of rigid rotors with PBE0-D3(BJ)'s unscaled harmonic vibrations. The entropy of modes under about 100 cm⁻¹ is damped by Grimme's formula. Only one conformer counts, so entropies and free energies of floppy molecules are rough. All the methods share these terms, and the spin–orbit shift.", "charges_and_bond_orders": "Intrinsic charges and spin populations come from the DFT code's own form of intrinsic atomic orbitals, and bond orders are Wiberg–Mayer indices in similar orbitals.", "spin_orbit_coupling": "Only degenerate radicals' first-order lowering is counted, from their PBE0 orbitals, or for a free atom from the DFT code's built-in PBE atom."}, "check_against_measurements": "This reaction counts as unchecked, as the check had too few cases like it. On 30 measured exchange enthalpies (nearly all the mean, per ligand, of replacing all of a centre's halides, methyls or hydrides with HF or water), ωB97M-V is off by a mean of 5 kJ/mol (11%), and passes the marks that were set beforehand.", "check_of_the_search": "Of 139 random reactions that were searched again, with 2.5 times the effort and other random starts, 0 of 263 species and 2 of 32 saddles came out over 4 kJ/mol lower. The largest fall in a barrier was 41 kJ/mol (13%). The reaction enthalpies moved by a mean of 0.1 kJ/mol (0.04%). That leaves out 1 whose repeat hadn't ended.", "products_less_reactants": {"enthalpy_at_298_K_kJ_per_mol": {"ωB97M-V": 24.7, "PBE0-D3(BJ)": 29.0, "r²SCAN-D4": 22.8, "ωB97M(2)": 22.7, "CCSD(T)": 22.6}, "agreement": "The 5 values agree on its sign. They span 6 kJ/mol, or 26% of ωB97M-V's.", "its_parts_kJ_per_mol": {"ωB97M-V electronic energy": 31.6, "spin–orbit shift": 0.0, "PBE0-D3(BJ) zero-point energy": -6.7, "heating to 298 K": -0.2}, "PBE0-D3(BJ)_entropy_at_298_K_J_per_mol_K": 21, "ωB97M-V_Gibbs_energy_at_1_bar_kJ_per_mol": {"298 K": 19, "500 K": 14, "700 K": 10}, "D3(BJ)_dispersion's_part_of_PBE0's_value_kJ_per_mol": 2.4}, "barrier": {"path": "One step, in the reactant's spin, in which one molecule of the co-reactant binds to the centre, and passes a hydrogen to the leaving ligand's donor atom. No other mechanism was searched, and one may be faster. Any complex of the two reactants isn't calculated here. Where a Lewis acid meets a base such as NH3 or H2O, the barrier from their complex can be higher by 100 kJ/mol or more.", "search": "It's the lowest found in 16 tries with the learned potential OrbMol-v2, refined in PBE0-D3(BJ). It was followed downhill to both sides in PBE0-D3(BJ) too.", "check_against_measurements": "This kind of step is unchecked, as the check had no such case. A check on 9 measured activation energies (of β-hydride elimination from alkyls of B, Al and Ga, and of the decay of SiH4, Si2H6 and GeH4) missed its marks, as only 5 gave a saddle in PBE0. With ωB97M-V added for such saddles, 9 of the same cases give one, and ωB97M-V is off by a mean of 10 kJ/mol (6.3%), and most on Si2H6, whose saddle lies under its products. Its changes between like molecules are 83% off, and too few are clear for a verdict.", "from_the_separate_reactants_to_the_saddle_without_tunnelling": {"enthalpy_at_298_K_kJ_per_mol": {"ωB97M-V": 91.4, "PBE0-D3(BJ)": 85.1, "r²SCAN-D4": 76.9, "ωB97M(2)": 96.4, "CCSD(T)": 100.8}, "agreement": "The 5 values agree on its sign. They span 24 kJ/mol, or 26% of ωB97M-V's.", "its_parts_kJ_per_mol": {"ωB97M-V electronic energy": 99.1, "spin–orbit shift": 0.0, "PBE0-D3(BJ) zero-point energy": -2.0, "heating to 298 K": -5.7}, "PBE0-D3(BJ)_entropy_at_298_K_J_per_mol_K": -134, "ωB97M-V_Gibbs_energy_at_1_bar_kJ_per_mol": {"298 K": 132, "500 K": 160, "700 K": 187}, "D3(BJ)_dispersion's_part_of_PBE0's_value_kJ_per_mol": -7.8}, "saddle_in_PBE0-D3(BJ)": {"imaginary_wavenumber_cm⁻¹": 427, "breaking": [{"bond": "O–H", "length_Å": 1.135, "order": 0.46}, {"bond": "Ge–Cl", "length_Å": 2.706, "order": 0.27}], "forming": [{"bond": "Cl–H", "length_Å": 1.614, "order": 0.41}, {"bond": "Ge–O", "length_Å": 1.879, "order": 0.55}], "moving_hydrogen's_intrinsic_charge_e": 0.34, "centre's_intrinsic_charge_e": 1.14, "atoms_Å": "Ge 0.000 0.000 0.000; Cl -1.190 1.309 -1.233; Cl -1.216 -0.362 1.675; Cl 2.110 -0.891 1.441; Cl 0.430 -1.572 -1.341; O 1.316 1.310 0.287; H 2.027 0.587 0.799; H 1.604 1.781 -0.504"}}, "rates": {"method": "Transition-state theory for this one path, with no tunnelling or recrossing, for a free precursor molecule in 100 Pa of the co-reactant. It's capped where the step or its reverse would outrun the collisions of hard spheres 5 Å across. Where the two bind by over about 90 kJ/mol, most of the precursor can be held as their complex, and reacts more slowly than this. It's the forward rate alone, in the high-pressure limit, so a small molecule at a reactor's pressure can be far slower, and a surface far faster. The rates aren't checked against measurements, and an error of 10 kJ/mol changes one 8-fold at 300 °C. The methods share their entropies, whose error can be tenfold too, and isn't in the spread.", "200 °C": {"log10_of_the_rate_per_s": {"ωB97M-V": -7.2, "PBE0-D3(BJ)": -6.5, "r²SCAN-D4": -5.6, "ωB97M(2)": -7.8, "CCSD(T)": -8.2}, "spread_across_methods_in_powers_of_ten": 2.6, "in_ωB97M-V": {"set_by": "the saddle", "ΔH_kJ_per_mol": 91, "log10_of_the_prefactor_of_exp(−ΔH/RT)_per_s": 2.9}}, "300 °C": {"log10_of_the_rate_per_s": {"ωB97M-V": -5.4, "PBE0-D3(BJ)": -4.8, "r²SCAN-D4": -4.1, "ωB97M(2)": -5.9, "CCSD(T)": -6.3}, "spread_across_methods_in_powers_of_ten": 2.2, "in_ωB97M-V": {"set_by": "the saddle", "ΔH_kJ_per_mol": 92, "log10_of_the_prefactor_of_exp(−ΔH/RT)_per_s": 3.0}}, "400 °C": {"log10_of_the_rate_per_s": {"ωB97M-V": -4.1, "PBE0-D3(BJ)": -3.6, "r²SCAN-D4": -3.0, "ωB97M(2)": -4.5, "CCSD(T)": -4.8}, "spread_across_methods_in_powers_of_ten": 1.8, "in_ωB97M-V": {"set_by": "the saddle", "ΔH_kJ_per_mol": 92, "log10_of_the_prefactor_of_exp(−ΔH/RT)_per_s": 3.1}}}, "species": [{"species": "GeCl4", "name": "germanium tetrachloride", "formula": "Cl4Ge", "spin": "singlet", "starts_relaxed": {"by the learned potential": 16, "by DFT, until clearly higher": 3}, "in_PBE0-D3(BJ)": {"bonds_to_the_centre": [{"ligand": "Cl", "count": 4, "distances_Å": {"Ge–Cl": 2.113}, "bond_order": 0.9, "relaxed_force_constant_N_per_m": 276, "ligand's_intrinsic_charge_e": -0.26}], "angles_degrees": {"Cl–Ge–Cl": [109, 110]}, "centre's_charge_e": {"intrinsic": 1.03, "Bader": 1.99}, "dipole_moment_D": 0.0, "highest_filled_level_eV": -9.67, "orbital_gap_eV": 7.15, "zero_point_energy_kJ_per_mol": 15.0, "entropy_at_298_K_J_per_mol_K": 348, "strongest_harmonic_infrared_bands_[cm⁻¹,km/mol]": [[167, 23], [456, 248]], "atoms_Å": "Ge 0.000 0.000 0.000; Cl -0.201 1.581 -1.387; Cl -1.105 0.449 1.744; Cl 2.038 -0.244 0.501; Cl -0.732 -1.786 -0.858"}}, {"species": "H2O", "name": "water", "formula": "H2O", "smiles": "O", "spin": "singlet"}, {"species": "GeCl3(OH)", "name": "trichloro(hydroxy)germane", "formula": "HCl3GeO", "spin": "singlet", "starts_relaxed": {"by the learned potential": 24, "by DFT, until clearly higher": 3}, "in_PBE0-D3(BJ)": {"bonds_to_the_centre": [{"ligand": "Cl", "count": 1, "distances_Å": {"Ge–Cl": 2.105}, "bond_order": 0.92, "relaxed_force_constant_N_per_m": 287, "ligand's_intrinsic_charge_e": -0.26}, {"ligand": "Cl", "count": 2, "distances_Å": {"Ge–Cl": 2.121}, "bond_order": 0.88, "relaxed_force_constant_N_per_m": 264, "ligand's_intrinsic_charge_e": -0.28}, {"ligand": "OH", "count": 1, "distances_Å": {"Ge–O": 1.742}, "bond_order": 0.82, "relaxed_force_constant_N_per_m": 434, "ligand's_intrinsic_charge_e": -0.38}], "angles_degrees": {"Cl–Ge–Cl": [108, 110], "Cl–Ge–O": [106, 111]}, "centre's_charge_e": {"intrinsic": 1.21, "Bader": 2.13}, "dipole_moment_D": 1.37, "highest_filled_level_eV": -9.52, "orbital_gap_eV": 7.53, "zero_point_energy_kJ_per_mol": 47.1, "entropy_at_298_K_J_per_mol_K": 371, "strongest_harmonic_infrared_bands_[cm⁻¹,km/mol]": [[448, 104], [461, 87], [746, 97], [950, 95], [3881, 109]], "atoms_Å": "Ge 0.000 0.000 0.000; Cl 0.570 -1.865 -0.791; Cl -0.659 1.290 -1.550; Cl 1.643 0.924 0.972; O -1.287 -0.326 1.127; H -1.623 0.471 1.546"}}, {"species": "HCl", "name": "hydrogen chloride", "formula": "HCl", "smiles": "Cl", "spin": "singlet"}], "run_times": ["search over shapes, conformers and spins, with the learned potential OrbMol-v2, 4 runs (2 to 6 atoms): 9 to 21 s each on 4 vCPUs (AMD EPYC).", "PBE0-D3(BJ) relaxations and vibrations, in the DFT code, 4 runs (2 to 6 atoms): 4 to 241 s each on 4 vCPUs (AMD EPYC).", "single points in four functionals, with PBE0's charges and bond orders, in the DFT code, 5 runs (2 to 8 atoms): 8 to 111 s each on 4 vCPUs (AMD EPYC).", "CCSD(T) in a triple-zeta basis, and MP2 in a quadruple-zeta one, in the DFT code, 2 runs (5 to 6 atoms): 21 to 40 s each on 8 vCPUs (AMD EPYC).", "CCSD(T) in a triple-zeta basis, and MP2 in a quadruple-zeta one, in the DFT code, 2 runs (2 to 3 atoms): 3 s each on 4 vCPUs (AMD EPYC).", "search for the saddle point, with the learned potential OrbMol-v2 (8 atoms): 60 s on 4 vCPUs (Intel Xeon).", "PBE0-D3(BJ) saddle search and vibrations, in the DFT code (8 atoms): 752 s on 4 vCPUs (AMD EPYC).", "CCSD(T) in a triple-zeta basis, and MP2 in a quadruple-zeta one, in the DFT code (8 atoms): 40 s on 16 vCPUs (AMD EPYC)."]}